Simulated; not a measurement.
{"formula": "Sr2Cu2HfS5", "space_group": "C2/m", "property": "surface energy and band edges", "of": {"face": "(2 0 -1)", "termination": "half a plane of HfS2, with Cu at 1.13 Å beneath it as cut"}, "method": {"name": "r²SCAN on a slab, with HSE06 for the band edges that are marked so", "program": "dft", "known_error": "In our tests on ten faces, ionisation energies were on average 0.4 eV off in HSE06 and 0.8 in r²SCAN, and up to 1.1 and 1.7 too low (MgO), and seven faces' affinities 0.3 and 0.4 eV off on average, and up to 0.9 and 1.2; the surface energy is untested."}, "notes": ["The cut leaves half of one plane on each side, and a face that ends in a whole plane can have very different values.", "The cut breaks 6.1 Cu–S (2.30 Å), 6.1 Hf–S (2.62 Å) and 6.1 Sr–S (2.98 Å) bonds per nm², besides 6.1 Cu–Hf (3.12 Å) and 3.0 Sr–S (3.61 Å) contacts, for the two new faces together.", "The slab is bare and stoichiometric. A learned potential (PET-OMat) chose its cut and starting positions, from which r²SCAN relaxed it, with its middle held. A reconstruction may have been missed.", "The values leave out spin–orbit coupling.", "The remaining notes are on the crystal's structure and ground state.", "r²SCAN puts Cu's and Ag's filled d levels too high, so such a compound's gap is typically 0.6 to 1.1 eV too narrow, and can close."], "values": {"surface_energy_J_per_m2": 0.69, "ionisation_energy_eV": 5.47, "electron_affinity_eV": 5.07, "ionisation_energy_hse06_eV": 6.02, "electron_affinity_hse06_eV": 4.96, "gap_at_face_eV": 0.4, "tensile_surface_stress_averaged_over_directions_N_per_m": -0.7, "outer_atoms_move_out_from_slab_middle_A": {"S": {"least": 0.02, "greatest": 0.44}, "Hf": -0.61}}, "structure": {"cell": {"a": 13.05, "b": 3.863, "c": 9.147, "beta": 116.62}, "sites": [["Sr", "4i", 0.1737, 0, 0.7039], ["Cu", "4i", 0.4434, 0, 0.7055], ["Hf", "2a", 0, 0, 0], ["S", "2d", 0, 0.5, 0.5], ["S", "4i", 0.1532, 0, 0.2974], ["S", "4i", 0.3863, 0, 0.0558]], "relaxed_in": "r²SCAN", "starting_structure": "a calculated one, made by putting other elements into a structure from the Materials Project or the Crystallography Open Database and relaxing it with the learned potential PET-OMat", "slab": {"atoms": 60, "thickness_A": 18.8, "surface_cell": {"a": 7.73, "b": 8.75, "gamma": 77.2}}}, "ground_state": {"method": "r²SCAN", "program": "dft", "energy_above_hull_meV_per_atom": 0, "magnetic_order": "none"}, "run_times": {"this_property": ["The learned potential PET-OMat, first guess at the structure, which DFT may not use (10 atoms): 20 s on 4 vCPUs (Intel Xeon).", "The learned potential PET-OMat, screening and relaxations of candidate slabs, 3 runs (at most 128 atoms): from 43 s (1 face) to 5.6 min (15 faces) on 16 vCPUs, summing to 7.9 min.", "r²SCAN relaxation in a fixed cell (30 atoms, 12 k-points, cell with vacuum, 5 steps): 4 s on one H100 GPU.", "r²SCAN relaxation in a fixed cell, 5 runs (cell with vacuum): from 22 s (40 atoms, 9 k-points, 4 steps) to 57 s (60 atoms, 9 k-points, 5 steps) on 16 vCPUs (AMD EPYC), summing to 3.7 min.", "r²SCAN single point, 9 runs: from 16 s (20 atoms, 96 k-points) to 59 s (60 atoms, 16 k-points, cell with vacuum) on 16 vCPUs (AMD EPYC), summing to 5.0 min.", "r²SCAN single point, 3 runs: from 19 s (10 atoms, 192 k-points) to 53 s (30 atoms, 10 k-points, cell with vacuum) on 4 vCPUs, summing to 1.7 min.", "r²SCAN single point with band energies, 3 runs (cell with vacuum): from 68 s (50 atoms, 24 k-points, bands at 21 k-points) to 1.8 min (60 atoms, 16 k-points, bands at 20 k-points) on 16 vCPUs (AMD EPYC), summing to 4.8 min.", "r²SCAN single point with band energies, 2 runs (10 atoms, bands at 1 k-point): 12 s (81 k-points) and 15 s (108 k-points) on 4 vCPUs (AMD EPYC).", "HSE06 single point with band energies (10 atoms, 81 k-points, bands at 4 k-points): 27 s on 16 vCPUs (AMD EPYC).", "HSE06 single point, 3 runs (cell with vacuum): from 72 s (40 atoms, 4 k-points) to 3.0 min (40 atoms, 6 k-points) on 16 vCPUs (AMD EPYC), summing to 5.8 min.", "Together these used 7.5 vCPU-hours and 4 s of an H100.", "These runs were for 3 cuts of its faces together."]}}